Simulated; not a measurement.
{"formula": "ZrTiNi2Sn2", "space_group": "Pm", "property": "electric field gradients and quadrupole couplings", "method": {"name": "r²SCAN", "program": "our DFT code", "known_error": "In our tests on 74 crystals, 83 quadrupole couplings of various elements lay typically 10% from the measured ones, and within 25% four times in five, though small ones can be far off."}, "notes": ["The gradients are for atoms at rest. Vzz is the tensor's principal value of largest size. A coupling is the size of eQVzz/h, for the isotope's tabulated quadrupole moment Q (Stone, IAEA, INDC(NDS)-0833, 2021). A site's number counts its element's sites in the structure's order.", "Spin–orbit coupling is left out, which can move the gradients at and beside Sn. In our tests it moved some heavy elements' by next to nothing, and Bi's in Bi₂Se₃ by over half.", "The remaining notes are on the crystal's structure and ground state.", "In an intermetallic compound, boride, carbide or silicide of a transition metal, the gap in r²SCAN can be too wide as well as too narrow."], "caution": "Some of these results are doubtful; see the notes after them.", "values": {"sites": {"Zr1": {"Vzz_1e21_V_per_m2": -0.39, "asymmetry": 0.06, "isotope": "91Zr", "quadrupole_coupling_size_MHz": 1.67, "highest_NQR_line_MHz": 0.499}, "Zr2": {"Vzz_1e21_V_per_m2": -1.17, "asymmetry": 0.21, "isotope": "91Zr", "quadrupole_coupling_size_MHz": 4.99, "highest_NQR_line_MHz": 1.49}, "Zr3": {"Vzz_1e21_V_per_m2": -0.25, "asymmetry": 0.26, "isotope": "91Zr", "quadrupole_coupling_size_MHz": 1.06, "highest_NQR_line_MHz": 0.315}, "Zr4": {"Vzz_1e21_V_per_m2": 0.48, "asymmetry": 0.46, "isotope": "91Zr", "quadrupole_coupling_size_MHz": 2.05, "highest_NQR_line_MHz": 0.591}, "Ti1": {"Vzz_1e21_V_per_m2": -0.26, "asymmetry": 0.35, "Vzz_axis": "at 58° to its shortest bond (to Ni)", "isotope": "49Ti", "quadrupole_coupling_size_MHz": 1.57, "highest_NQR_line_MHz": 0.332}, "Ti2": {"Vzz_1e21_V_per_m2": 0.074, "asymmetry": 0.1, "Vzz_axis": "at 25° to its shortest bond (to Ni)", "isotope": "49Ti", "quadrupole_coupling_size_MHz": 0.441, "highest_NQR_line_MHz": 0.094}, "Ti3": {"Vzz_1e21_V_per_m2": 0.58, "asymmetry": 0.33, "Vzz_axis": "at 62° to its shortest bond (to Ni)", "isotope": "49Ti", "quadrupole_coupling_size_MHz": 3.45, "highest_NQR_line_MHz": 0.731}, "Ti4": {"Vzz_1e21_V_per_m2": -0.28, "asymmetry": 0.59, "Vzz_axis": "along a", "isotope": "49Ti", "quadrupole_coupling_size_MHz": 1.65, "highest_NQR_line_MHz": 0.341}, "Ni1": {"Vzz_1e21_V_per_m2": 0.21, "asymmetry": 0.64, "isotope": "61Ni", "quadrupole_coupling_size_MHz": 0.838, "highest_NQR_line_MHz": 0.447}, "Ni2": {"Vzz_1e21_V_per_m2": -1.13, "asymmetry": 0.16, "isotope": "61Ni", "quadrupole_coupling_size_MHz": 4.44, "highest_NQR_line_MHz": 2.23}, "Ni3": {"Vzz_1e21_V_per_m2": -1.35, "asymmetry": 0.71, "isotope": "61Ni", "quadrupole_coupling_size_MHz": 5.27, "highest_NQR_line_MHz": 2.85}, "Ni4": {"Vzz_1e21_V_per_m2": -1.09, "asymmetry": 0.31, "isotope": "61Ni", "quadrupole_coupling_size_MHz": 4.29, "highest_NQR_line_MHz": 2.18}, "Ni5": {"Vzz_1e21_V_per_m2": 1.49, "asymmetry": 0.97, "isotope": "61Ni", "quadrupole_coupling_size_MHz": 5.83, "highest_NQR_line_MHz": 3.34}, "Ni6": {"Vzz_1e21_V_per_m2": 1.35, "asymmetry": 0.08, "isotope": "61Ni", "quadrupole_coupling_size_MHz": 5.29, "highest_NQR_line_MHz": 2.65}, "Ni7": {"Vzz_1e21_V_per_m2": -1.57, "asymmetry": 0.83, "isotope": "61Ni", "quadrupole_coupling_size_MHz": 6.15, "highest_NQR_line_MHz": 3.41}, "Ni8": {"Vzz_1e21_V_per_m2": -1.04, "asymmetry": 0.07, "isotope": "61Ni", "quadrupole_coupling_size_MHz": 4.08, "highest_NQR_line_MHz": 2.04}, "Sn1": {"Vzz_1e21_V_per_m2": -3.92, "asymmetry": 0.55}, "Sn2": {"Vzz_1e21_V_per_m2": -3.08, "asymmetry": 0.25}, "Sn3": {"Vzz_1e21_V_per_m2": 2.57, "asymmetry": 0.87}, "Sn4": {"Vzz_1e21_V_per_m2": 2.77, "asymmetry": 0.42}, "Sn5": {"Vzz_1e21_V_per_m2": 2.31, "asymmetry": 0.56}, "Sn6": {"Vzz_1e21_V_per_m2": 2.59, "asymmetry": 0.98}, "Sn7": {"Vzz_1e21_V_per_m2": 4.19, "asymmetry": 0.08}, "Sn8": {"Vzz_1e21_V_per_m2": 3.48, "asymmetry": 0.0}}}, "structure": {"cell": {"a": 8.508, "b": 4.253, "c": 12.756, "beta": 109.45}, "sites": [["Zr", "1a", 0, 0, 0], ["Zr", "1a", 0.25, 0, 0.5004], ["Zr", "1a", 0.5008, 0, 0.0019], ["Zr", "1b", 0.1253, 0.5, 0.7502], ["Ti", "1a", 0.7484, 0, 0.4987], ["Ti", "1b", 0.3758, 0.5, 0.2516], ["Ti", "1b", 0.6238, 0.5, 0.7486], ["Ti", "1b", 0.8745, 0.5, 0.2502], ["Ni", "1a", 0.1868, 0, 0.8753], ["Ni", "1a", 0.4401, 0, 0.3734], ["Ni", "1a", 0.6869, 0, 0.8717], ["Ni", "1a", 0.9326, 0, 0.3735], ["Ni", "1b", 0.0639, 0.5, 0.1308], ["Ni", "1b", 0.3183, 0.5, 0.626], ["Ni", "1b", 0.5668, 0.5, 0.1313], ["Ni", "1b", 0.8066, 0.5, 0.6217], ["Sn", "1a", 0.1254, 0, 0.2518], ["Sn", "1a", 0.3811, 0, 0.7505], ["Sn", "1a", 0.6267, 0, 0.2537], ["Sn", "1a", 0.8661, 0, 0.7447], ["Sn", "1b", 0.2527, 0.5, 0.0057], ["Sn", "1b", 0.5043, 0.5, 0.4978], ["Sn", "1b", 0.7501, 0.5, 0.0002], ["Sn", "1b", 0.9915, 0.5, 0.4966]], "relaxed_in": "r²SCAN", "starting_structure": "a calculated one from the Open Quantum Materials Database"}, "ground_state": {"method": "r²SCAN", "program": "our DFT code", "energy_above_hull_meV_per_atom": 14, "magnetic_order": "none"}, "notes_on_the_results": {"notes": ["The gradient at Ni1, Ni2, Ni3, Ni4, Ni5, Ni6, Ni7 and Ni8 is less sure than the known error says. In our repeats of gradients over 0.3 × 10²¹ V/m² that passed our other checks, our DFT code's and VASP's sizes differed by over a quarter at 17 of 48 sites of Ni and 12 of 44 of Ir, against 4% of all others.", "Where the asymmetry is near 1, Vzz's sign and axis say little."]}, "run_times": {"this_property": ["Our DFT code, r²SCAN single point with electric field gradients (24 atoms, 100 k-points): 57 s on 16 vCPUs (AMD EPYC)."]}}